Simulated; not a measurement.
{"material": "Cd(0001) on Ta₂Si(101) (CuAl₂ structure)", "family": "metal films on silicides and a germanide", "design": {"metal": "Cd(0001)", "substrate": "Ta2Si(101)"}, "interface": "Cd(0001) on Ta₂Si(101) (CuAl₂ structure)", "metal_structure": "hcp", "model": "A clean film on a clean face, at 0 K. It is strained to a common cell with at least six of its atoms to a layer, and never to a smaller one or a multiple of that, even where the two lattices match, so it usually meets the face at many different sites. The work of adhesion is the work to part them, or twice the metal's surface energy if that is less. The contact angle follows from it by the Young–Dupré equation.", "method": "r²SCAN+rVV10 with PAW at 450 eV, in the DFT code. The learned potential PET-MAD searched for the face's reconstruction and the film's placing, and DFT relaxed the lowest that it found, with the ceramic's lower half held and the film's outer layers rigid. There is no dipole correction. Each material's crystal and surface energy, and an insulator's band edges, were calculated once beforehand, and aren't among this design's timed runs.", "check_against_measurements": {"summary": "No measurement of wetting was found for these crystals, so the values are unchecked. On insulating oxides and halides, the same method's changes were 0.73 J/m² off, against 0.84 for predicting none.", "properties": {}}, "work_of_adhesion_J_per_m2": 0.92, "work_to_part_J_per_m2": 2.21, "work_to_part_before_sides_relax_J_per_m2": 2.89, "work_to_part_by_PET_MAD_J_per_m2": 1.85, "given_back_as_sides_relax_J_per_m2": {"film": 0.51, "ceramic": 0.17}, "contact_angle_degrees": 0, "metal_surface_energy_J_per_m2": 0.46, "ceramic_surface_energy_mean_of_both_faces_J_per_m2": 3.06, "first_layer_above_highest_ceramic_atom_angstrom": 2.13, "first_layer_to_nearest_ceramic_atom": {"Cd–Ta": {"least_angstrom": 2.82, "mean_angstrom": 2.98, "film_atoms": 10, "film_atoms_near_the_least": 9, "near_means_within_angstrom": 0.35}, "Cd–Si": {"least_angstrom": 2.65, "mean_angstrom": 3.13, "film_atoms": 10, "film_atoms_near_the_least": 6, "near_means_within_angstrom": 0.35}}, "in_the_top_angstrom_of_a_cell_of_the_bare_face": "1 Si and 2 Ta", "area_angstrom2": 73.4, "film_principal_strains": [0.0234, -0.0602], "angle_as_laid_between_film_shortest_in_plane_bond_and_face_shortest_repeat_degrees": 19.4, "k_mesh": [5, 2, 1], "crystals": ["Ta₂Si is indexed in I4/mcm, with a = 6.153 Å, c = 5.041 Å, as DFT relaxed it. It started from the Materials Project's entry mp-2783, which PET-MAD relaxed first."], "structure_relaxed_by_PET_MAD": {"cell_angstrom": [[5.028, 0.0, 0.0], [1.238, 14.601, 0.0], [0.0, 0.0, 32.232]], "elements": ["Ta", "Ta", "Ta", "Si", "Si", "Si", "Ta", "Ta", "Ta", "Ta", "Ta", "Ta", "Si", "Si", "Si", "Ta", "Ta", "Ta", "Ta", "Ta", "Ta", "Si", "Si", "Si", "Ta", "Ta", "Ta", "Ta", "Ta", "Ta", "Si", "Si", "Si", "Ta", "Ta", "Ta", "Ta", "Ta", "Ta", "Si", "Si", "Si", "Ta", "Ta", "Ta", "Ta", "Ta", "Ta", "Si", "Si", "Si", "Ta", "Ta", "Ta", "Cd", "Cd", "Cd", "Cd", "Cd", "Cd", "Cd", "Cd", "Cd", "Cd", "Cd", "Cd", "Cd", "Cd", "Cd", "Cd", "Cd", "Cd", "Cd", "Cd", "Cd", "Cd", "Cd", "Cd", "Cd", "Cd", "Cd", "Cd", "Cd", "Cd", "Cd", "Cd", "Cd", "Cd", "Cd", "Cd", "Cd", "Cd", "Cd", "Cd"], "positions_angstrom": [[4.283, 3.185, 5.583], [3.02, 8.052, 5.583], [1.756, 12.919, 5.583], [1.822, 2.457, 5.5], [5.587, 7.324, 5.5], [4.324, 12.191, 5.5], [3.151, 0.211, 6.112], [1.888, 5.078, 6.112], [5.652, 9.945, 6.112], [0.558, 0.839, 7.254], [4.323, 5.706, 7.254], [3.06, 10.573, 7.254], [0.638, 3.444, 7.668], [4.403, 8.31, 7.668], [3.139, 13.177, 7.668], [3.126, 2.754, 7.96], [1.862, 7.62, 7.96], [5.627, 12.487, 7.96], [3.117, 0.24, 9.278], [1.854, 5.107, 9.278], [5.618, 9.974, 9.278], [4.363, 4.405, 9.57], [3.1, 9.272, 9.57], [1.836, 14.139, 9.57], [0.628, 2.134, 9.935], [4.392, 7.001, 9.935], [3.129, 11.867, 9.935], [3.073, 2.748, 11.197], [1.805, 7.614, 11.171], [5.566, 12.485, 11.183], [4.397, 0.496, 11.566], [3.131, 5.35, 11.557], [1.847, 10.214, 11.556], [0.613, 4.63, 11.9], [4.357, 9.51, 11.9], [3.117, 14.394, 11.911], [0.657, 2.155, 13.182], [4.394, 7.019, 13.129], [3.104, 11.881, 13.118], [3.165, 1.469, 13.509], [1.863, 6.321, 13.454], [5.606, 11.176, 13.48], [3.248, 4.087, 13.868], [1.924, 8.926, 13.863], [5.687, 13.787, 13.848], [0.668, 4.696, 15.124], [4.333, 9.527, 15.097], [3.082, 14.413, 15.026], [1.998, 2.417, 15.499], [0.658, 7.269, 15.491], [4.377, 12.146, 15.429], [4.553, 1.755, 15.763], [3.208, 6.707, 15.619], [1.924, 11.508, 15.677], [4.474, 7.798, 18.142], [7.029, 6.307, 18.326], [4.63, 10.822, 17.856], [7.074, 9.096, 17.195], [5.677, 13.791, 17.081], [7.146, 11.928, 18.732], [5.442, 16.199, 18.82], [8.072, 15.17, 17.869], [4.761, 18.834, 17.05], [7.282, 18.186, 18.169], [6.1, 8.457, 20.43], [8.397, 6.952, 21.278], [6.176, 11.191, 21.454], [8.648, 9.911, 20.695], [6.842, 14.101, 21.048], [9.424, 13.038, 19.99], [6.849, 17.19, 21.238], [9.265, 15.628, 21.366], [5.756, 5.495, 20.956], [9.45, 18.646, 20.392], [5.039, 6.87, 23.946], [7.429, 5.41, 23.946], [5.287, 9.79, 23.946], [7.677, 8.33, 23.946], [5.534, 12.71, 23.946], [7.925, 11.25, 23.946], [5.782, 15.63, 23.946], [8.172, 14.17, 23.946], [6.03, 18.55, 23.946], [8.42, 17.09, 23.946], [6.001, 8.33, 26.732], [8.391, 6.87, 26.732], [6.249, 11.25, 26.732], [8.639, 9.79, 26.732], [6.496, 14.17, 26.732], [8.886, 12.71, 26.732], [6.744, 17.09, 26.732], [9.134, 15.63, 26.732], [5.753, 5.41, 26.732], [9.382, 18.55, 26.732]]}, "structure_relaxed_by_DFT": {"cell_angstrom": [[5.028, 0.0, 0.0], [1.238, 14.601, 0.0], [0.0, 0.0, 32.232]], "elements": ["Ta", "Ta", "Ta", "Si", "Si", "Si", "Ta", "Ta", "Ta", "Ta", "Ta", "Ta", "Si", "Si", "Si", "Ta", "Ta", "Ta", "Ta", "Ta", "Ta", "Si", "Si", "Si", "Ta", "Ta", "Ta", "Ta", "Ta", "Ta", "Si", "Si", "Si", "Ta", "Ta", "Ta", "Ta", "Ta", "Ta", "Si", "Si", "Si", "Ta", "Ta", "Ta", "Ta", "Ta", "Ta", "Si", "Si", "Si", "Ta", "Ta", "Ta", "Cd", "Cd", "Cd", "Cd", "Cd", "Cd", "Cd", "Cd", "Cd", "Cd", "Cd", "Cd", "Cd", "Cd", "Cd", "Cd", "Cd", "Cd", "Cd", "Cd", "Cd", "Cd", "Cd", "Cd", "Cd", "Cd", "Cd", "Cd", "Cd", "Cd", "Cd", "Cd", "Cd", "Cd", "Cd", "Cd", "Cd", "Cd", "Cd", "Cd"], "positions_angstrom": [[4.283, 3.185, 5.583], [3.02, 8.052, 5.583], [1.756, 12.919, 5.583], [1.822, 2.457, 5.5], [5.587, 7.324, 5.5], [4.324, 12.191, 5.5], [3.151, 0.211, 6.112], [1.888, 5.078, 6.112], [5.652, 9.945, 6.112], [0.558, 0.839, 7.254], [4.323, 5.706, 7.254], [3.06, 10.573, 7.254], [0.638, 3.444, 7.668], [4.403, 8.31, 7.668], [3.139, 13.177, 7.668], [3.126, 2.754, 7.96], [1.862, 7.62, 7.96], [5.627, 12.487, 7.96], [3.117, 0.24, 9.278], [1.854, 5.107, 9.278], [5.618, 9.974, 9.278], [4.363, 4.405, 9.57], [3.1, 9.272, 9.57], [1.836, 14.139, 9.57], [0.628, 2.134, 9.935], [4.392, 7.001, 9.935], [3.129, 11.867, 9.935], [3.102, 2.761, 11.217], [1.834, 7.626, 11.192], [5.598, 12.496, 11.202], [4.392, 0.503, 11.567], [3.12, 5.36, 11.556], [1.839, 10.215, 11.557], [0.609, 4.666, 11.872], [4.354, 9.539, 11.874], [3.118, 14.426, 11.877], [0.623, 2.158, 13.177], [4.352, 7.019, 13.139], [3.063, 11.884, 13.114], [3.134, 1.486, 13.524], [1.822, 6.339, 13.474], [5.57, 11.19, 13.489], [3.182, 4.103, 13.86], [1.866, 8.936, 13.868], [5.641, 13.796, 13.848], [0.621, 4.694, 15.105], [4.305, 9.547, 15.1], [3.051, 14.437, 15.032], [1.946, 2.448, 15.501], [0.596, 7.264, 15.496], [4.309, 12.171, 15.416], [4.494, 1.826, 15.744], [3.142, 6.732, 15.623], [1.862, 11.544, 15.664], [4.411, 7.84, 18.079], [6.978, 6.348, 18.363], [4.545, 10.836, 17.801], [6.969, 9.102, 17.072], [5.618, 13.867, 16.968], [7.068, 11.995, 18.685], [5.384, 16.272, 18.764], [8.005, 15.226, 17.86], [4.684, 18.877, 17.01], [7.227, 18.263, 18.173], [6.01, 8.416, 20.396], [8.4, 6.977, 21.188], [6.084, 11.187, 21.366], [8.562, 9.926, 20.777], [6.828, 14.052, 21.049], [9.4, 13.082, 19.845], [6.874, 17.139, 21.179], [9.287, 15.58, 21.304], [5.766, 5.461, 21.062], [9.443, 18.616, 20.486], [5.045, 6.862, 23.84], [7.435, 5.402, 23.84], [5.293, 9.782, 23.84], [7.683, 8.322, 23.84], [5.54, 12.702, 23.84], [7.931, 11.242, 23.84], [5.788, 15.623, 23.84], [8.178, 14.163, 23.84], [6.036, 18.543, 23.84], [8.426, 17.083, 23.84], [6.007, 8.322, 26.626], [8.397, 6.862, 26.626], [6.255, 11.242, 26.626], [8.645, 9.782, 26.626], [6.502, 14.163, 26.626], [8.892, 12.702, 26.626], [6.75, 17.083, 26.626], [9.14, 15.623, 26.626], [5.759, 5.402, 26.626], [9.388, 18.543, 26.626]]}, "work_of_adhesion_is_capped": "The calculated work to part is larger than the metal's own work of cohesion, so the work of adhesion is the latter. The work to part is the interface's, and a margin of under about 0.1 J/m² doesn't settle which would break first.", "notes_on_the_results": {"warnings": ["In every placing that PET-MAD tried, some atom left its layer, so this interface is not abrupt."]}, "run_times": ["search of a film's placings with PET-MAD (94 atoms): 70 s on 16 vCPUs (Intel Xeon).", "r²SCAN+rVV10 relaxation of a slab, 6 runs (40 to 94 atoms): 55 to 1,093 s each on 16 vCPUs (AMD EPYC, Intel Xeon)."]}